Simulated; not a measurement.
{"formula": "LaAu5S4", "space_group": "P-1", "property": "elastic stiffness", "method": {"name": "r²SCAN, from the stresses under strains of about 1% with the atoms relaxed, at 0 K", "program": "dft", "known_error": "In our tests of r²SCAN on semiconductors and insulators without moments, the bulk modulus was typically 6% from the measured one (167 crystals), and the shear modulus 4%, mostly too high (57)."}, "notes": ["The constants are the independent ones, in Voigt's notation, with x along a and y in the plane of a and b.", "The first three moduli are a polycrystal's, as Hill's means of Reuss's and Voigt's bounds, and they give the sound speeds and the Debye temperature. The hydrostatic bulk modulus is a single crystal's, in the limit of zero pressure. The minimum conductivity is Cahill's estimate of what vibrations alone would carry in the same solid fully disordered, at high temperature, and isn't the crystal's.", "An elastically stable crystal can still have unstable vibrations.", "The values leave out spin–orbit coupling.", "The remaining notes are on the crystal's structure and ground state.", "The gap in r²SCAN is typically 20 to 30% too narrow, by our tests.", "With spin–orbit coupling a gap in r²SCAN is usually too narrow, so it needn't be nearer the real one than the gap without."], "caution": "Some of these results are doubtful; see the notes after them.", "structure": {"cell": {"a": 4.51, "b": 7.112, "c": 7.604, "alpha": 74.98, "beta": 88.55, "gamma": 86.12}, "sites": [["La", "1a", 0, 0, 0], ["Au", "1b", 0, 0, 0.5], ["Au", "2i", 0.1697, 0.5159, 0.7952], ["Au", "2i", 0.4412, 0.2674, 0.5114], ["S", "2i", 0.1875, 0.2289, 0.2496], ["S", "2i", 0.4939, 0.2425, 0.8207]], "relaxed_in": "r²SCAN", "starting_structure": "a calculated one from the Alexandria database"}, "values": {"bulk_modulus_GPa": 32.3, "shear_modulus_GPa": 12.0, "young_modulus_GPa": 32.1, "poisson_ratio": 0.33, "elastically_stable": true, "elastic_constants_GPa": {"C11": 46.0, "C12": 25.7, "C13": 26.9, "C22": 46.1, "C23": 37.7, "C33": 82.3, "C44": 12.1, "C55": 13.0, "C66": 22.4, "C14": -5.4, "C15": 5.3, "C16": -3.2, "C24": -7.8, "C25": 8.6, "C26": -15.2, "C34": -0.6, "C35": 6.4, "C36": -3.3, "C45": 2.3, "C46": 0.6, "C56": -9.0}, "density_g_per_cm3": 8.85, "hydrostatic_bulk_modulus_GPa": 25.2, "bulk_modulus_bounds_GPa": [25.2, 39.4], "shear_modulus_bounds_GPa": [8.9, 15.1], "universal_anisotropy_index": 4.0, "bulk_over_shear_modulus": 2.69, "young_moduli_along_x_y_z_GPa": [29.1, 13.7, 41.9], "linear_compressibilities_along_x_y_z_per_TPa": [13.7, 29.8, -3.76], "longitudinal_sound_speed_km_per_s": 2.34, "transverse_sound_speed_km_per_s": 1.17, "mean_sound_speed_km_per_s": 1.31, "debye_temperature_K": 136, "minimum_lattice_thermal_conductivity_W_per_m_K": 0.32}, "ground_state": {"method": "r²SCAN", "program": "dft", "energy_above_hull_meV_per_atom": 89, "magnetic_order": "none"}, "notes_on_the_results": {"notes": ["The crystal is so anisotropic that its polycrystal's moduli are only a rough guide."]}, "run_times": {"this_property": ["r²SCAN relaxation in a fixed cell for the elastic constants, 13 runs (10 atoms, 80 k-points): from 11 s (3 steps) to 19 s (5 steps) on 16 vCPUs (AMD EPYC), summing to 3.2 min."]}}